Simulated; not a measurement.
{"formula": "AuSbP2F12", "space_group": "P2_1/c", "property": "Mössbauer parameters", "of": {"nucleus": "121Sb"}, "method": {"name": "r²SCAN+rVV10", "program": "dft", "known_error": "In our tests its isomer shifts missed 16 measured ones by 0.5 mm/s on average, and its quadrupole couplings missed 83 measured ones of various elements, three of them Sb's, by 10% in the median."}, "notes": ["The parameters are for atoms at rest. Velocities are for the γ ray of 37.13 keV. The coupling is eQVzz, for the ground level's tabulated quadrupole moment Q of −543 mb (Stone, IAEA, INDC(NDS)-0833, 2021).", "The isomer shift is against InSb, from the density at the nucleus by a straight line that is fitted to the measured shifts of 16 sites. In our tests that line put InSb itself at +0.47 mm/s, and not at zero. How well it ranks similar crystals hasn't been tested.", "Spin–orbit coupling is left out, which can move the gradients at and beside Au and Sb. In our tests it moved some heavy elements' by next to nothing, and Bi's in Bi₂Se₃ by over half.", "Where the asymmetry is near 1, the signs and Vzz's axis say little.", "The remaining notes are on the crystal's structure and ground state.", "In a crystal of molecules, the gap in r²SCAN+rVV10 was typically 35 to 45% narrower than by G₀W₀ in our tests.", "With spin–orbit coupling a gap in r²SCAN+rVV10 is usually too narrow, so it needn't be nearer the real one than the gap without."], "structure": {"cell": {"a": 8.04, "b": 8.63, "c": 7.988, "beta": 118.63}, "sites": [["Au", "2a", 0, 0, 0], ["Sb", "2c", 0, 0, 0.5], ["P", "4e", 0.3184, 0.0272, 0.159], ["F", "4e", 0.1413, 0.6067, 0.9024], ["F", "4e", 0.1613, 0.1743, 0.5519], ["F", "4e", 0.1664, 0.5805, 0.2449], ["F", "4e", 0.4042, 0.1122, 0.351], ["F", "4e", 0.4135, 0.1113, 0.0585], ["F", "4e", 0.4306, 0.6251, 0.7163]], "relaxed_in": "r²SCAN+rVV10", "starting_structure": "a calculated one from the Materials Project"}, "values": {"sites": {"Sb": {"isomer_shift_mm_per_s": 9.91, "quadrupole_coupling_mm_per_s": -0.58, "Vzz_1e21_V_per_m2": 1.33, "asymmetry": 0.85, "Vzz_axis": "towards a neighbouring F"}}}, "ground_state": {"method": "r²SCAN+rVV10", "program": "dft", "energy_above_hull_meV_per_atom": 111, "magnetic_order": "none"}, "notes_on_the_results": {"notes": ["By Löwdin's projections, Sb's valence shell holds 0.88 s and 1.47 p electrons, of which the p orbital along the axis of Vzz holds 0.49 electrons, and the two across it 0.49 each on average. These counts move charge from anions to cations, so they compare only between sites with like neighbours, and to about 0.03 electron. In our tests an imbalance of under 0.2 electron followed the gradient poorly. In a few test crystals an s electron was worth about −19 mm/s of shift, and a p electron +1."]}, "run_times": {"this_property": ["r²SCAN+rVV10 single point with electric field gradients (32 atoms, 90 k-points): 27 s on 16 vCPUs (Intel Xeon).", "r²SCAN+rVV10 single point (32 atoms, 90 k-points): 37 s on 16 vCPUs (Intel Xeon).", "Together these used 17 vCPU-minutes."]}}